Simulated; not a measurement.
{"formula": "CsHf2(PO4)3", "space_group": "R-3c", "property": "refractive index and optical absorption", "method": {"name": "r²SCAN by independent particles, moved to HSE06's gap, without excitons, local fields, phonons or spin–orbit coupling", "program": "dft", "known_error": "In our tests on 54 crystals with direct gaps over 1.2 eV, it missed the refractive index measured below the gap by 3% on average, while Abbe numbers were about a quarter too high, and absorption near the edge was often only half the measured."}, "notes": ["The onsets share the error of HSE06's gap. In our tests on 19 crystals other than halides to which it gave over 6 eV, HSE06 missed the measured gap, mostly an edge of absorption, by 0.65 eV on average, and was usually too narrow.", "Coordinates of k are in the reciprocal axes of the conventional cell.", "The remaining notes are on the crystal's structure and ground state.", "The gap in r²SCAN is typically 20 to 30% too narrow, by our tests."], "structure": {"cell": {"a": 8.573, "c": 24.964}, "sites": [["Cs", "6b", 0, 0, 0], ["Hf", "12c", 0, 0, 0.1532], ["P", "18e", 0.2823, 0, 0.25], ["O", "36f", 0.0261, 0.2044, 0.8963], ["O", "36f", 0.0682, 0.2177, 0.203]], "relaxed_in": "r²SCAN", "starting_structure": "a calculated one from the Materials Cloud three-dimensional crystals database, as copied in the data set Massive Atomic Diversity"}, "values": {"refractive_index_at_long_wavelengths": 1.67, "electronic_permittivity": 2.79, "refractive_index_at_589_nm": 1.69, "refractive_index_at_589_nm_by_polarisation": {"across c": 1.68, "along c": 1.7}, "birefringence_at_long_wavelengths": 0.026, "birefringence_at_589_nm": 0.027, "abbe_number": 60, "onset_of_direct_absorption_at_1_per_μm_eV": 7.27, "onset_above_band_gap_eV": 0.16, "onset_of_direct_absorption_at_10_per_μm_eV": 7.36, "direct_absorption_at_589_nm_per_μm": 0, "efficiency_of_an_ideal_solar_cell_0.5_μm_thick_by_direct_absorption_percent": 0.0}, "ground_state": {"method": "r²SCAN", "program": "dft", "energy_above_hull_meV_per_atom": 0, "magnetic_order": "none"}, "notes_on_the_results": {"notes": ["Every transition is moved up by 1.22 eV, which makes the least direct gap 7.12 eV, as in HSE06. That is also its band gap, to within 0.02 eV.", "The transition across r²SCAN's least direct gap, at a point near k = (0, 0, 0.61), is weak: its Kane energy 2|p|²/m is 0.02 eV, as a mean over polarisations (0.00 across c and 0.05 along c). The first transition at that point whose mean Kane energy is 1 eV or more lies 0.42 eV higher.", "Up to 14 eV, the mean ε₂, smoothed by 0.1 eV, has peaks of 3.4 at 8.0 eV, 2.1 at 9.5 eV and 3.2 at 12.8 eV."]}, "run_times": {"this_property": ["HSE06 single point with band energies (36 atoms, 16 k-points, bands at 5 k-points): 52 s on 16 vCPUs (AMD EPYC).", "r²SCAN single point with independent-particle optics (36 atoms, 50 k-points, 287 bands, k·p interpolation between the k-points): 2.6 min on 4 vCPUs (AMD EPYC).", "r²SCAN single point with independent-particle optics (36 atoms, 50 k-points, 1 k-point for the optics, 96 empty bands): 47 s on 4 vCPUs (AMD EPYC).", "Together these used 27 vCPU-minutes."]}}